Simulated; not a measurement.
{"film": "amorphous Sn–Zn oxide (Sn:Zn = 1:2)", "defect": "one H in an oxygen vacancy", "series": "Single H atoms in oxygen vacancies in amorphous Sn–Zn oxide (Sn:Zn = 1:2), from site to site", "method": "Plane-wave PAW DFT in our DFT code, at the one k-point (¼, ¼, ¼) and at the film's own fixed lattice. r²SCAN found the structures, with the middle of a smooth cutoff at 330 eV in the searches and then at 540 eV. HSE06, DD-PBE0 and HISS are single points at those structures, at 510 eV. DD-PBE0 has 1/ε∞ = 0.269 of exact exchange, by the film's calculated ε∞, and HISS is a double range-separated hybrid. An even number of electrons was relaxed without spin, and then tested for a lower magnetic state in r²SCAN, but in the hybrids only at saddles with a narrow gap. \"HSE06, relaxed\" is no single point, but has each structure converged again in HSE06. At each charge DFT relaxed starting structures about the site, and for a full shell that stayed there a learned potential proposed more. The lowest form at the site was taken, which needn't be the lowest in the cell. Where hops were searched, it then settled, step by step, into any lower minimum that it reaches with its electrons kept, either over less than 0.2 eV or, if that minimum is no hop away, by a way no higher than its lowest hop. Values are for the settled form unless they say otherwise. Only forms with the H on metal were searched, and a hydroxyl beside trapped electrons may lie lower, as one did by 1.1 eV in r²SCAN in a cell of amorphous SnO₂. Further electrons count as the defect's if a metal within 4.2 Å of the H has a good share of them, so their trap may be a new bond beside it. Some starts at −1 moved metals, an O or the H by 1 to 3 Å to make room for one, and how fast such a form arises is unknown. The learned potential followed up only the first round of those starts, and only where that gave a new or lower form. A formation energy has the Fermi level at the conduction edge, counts O from ½O₂ and H from ½H₂ at rest, and has Kumagai and Oba's correction for a charge's images. A level (q/q′) is the Fermi level at which those charges tie. Levels are counted from the same method's conduction edge in the perfect cell, with its atoms at rest, so a negative one is in the gap and a positive one in the band. That edge is at Γ, from a 2×2×2 mesh. Electrons that spread over more than a quarter of the atoms are the band's, and give no value. Atoms' shares and charges, lengths and harmonic wavenumbers are r²SCAN's. A free energy adds the ideal gas and three modes for each atom that comes or goes, and no other change in the film's vibrations or edges. To see whether the glass itself had relaxed, each full shell's form was undone, with any missing O put back in the best of up to 25 holes. A form one hop away wasn't, and may include such a gain. It's the end of one of the lowest few hops, and others may end lower. A metal counts as bonded to O and to H within 2.6 and 2.35 Å for Sn and 2.5 and 2.25 Å for Zn. A bond to O is broken or made if it passes that by 0.15 Å on both sides. Coordinates are in Å from the O, the vacant site, the H or the middle of two H.", "film's_making": "The film is modelled by 6 cubic and periodic cells of 154 atoms, with no surface and no hydrogen of their own. They're fully oxidised (Sn at +4, Zn at +2), so no cation dopes them, and they have no carriers. A learned potential cooled each from a melt, at 30 K/ps from 1,900 to 700 K, at no pressure. Its cations began mixed at random, and cells so small can't show whether they would separate. 1 more of this film's cells was dropped for beginning to crystallise. r²SCAN relaxed the cells to zero pressure, though a cube keeps a shear stress, mostly of 1 to 2 GPa, and aged them: it put a vacancy (neutral, and +2) or a proton at each O, or a hydride beside each metal atom, relaxed, undid that and relaxed again, and kept forms that were over 0.04 eV lower with no O–O or metal–metal bond. A wider search can still find lower ones. A sputtered or ALD film isn't made so, and its structure may differ.", "known_errors": "A random sample of defects was repeated, across some tens of amorphous oxides of In or Sn with various other cations. At the same structures, 34 r²SCAN levels differed in VASP by 0.03 eV, and 70 formation energies by 0.05 (root mean squares; 2 and 4% of the gap). From each method's conduction edge, 136 levels lay on average 0.53 eV higher in r²SCAN than in the RPA with G₀W₀'s edge, and 0.38 higher in HSE06 (20 and 14% of G₀W₀'s gap). DD-PBE0's and HISS's differed from the RPA's by 2 and 4% of it (root mean squares), though their gaps are 19 and 23% wider. None of those was a one-electron level, or that of a hydroxyl's own search. The following tests are of the same methods in amorphous In–Ga–Zn oxides, and not in this film. At 34 sites r²SCAN's search was repeated with twice the effort and another seed. Of their 60 forms, 49 kept their energy within 0.05 eV. Seven came out lower, by up to 0.4 eV (about 30% of r²SCAN's gap), and four higher, by up to 0.75. Forms in five compositions were relaxed again in cells eight times as large, in r²SCAN at the lower cutoff and with no new search. Some bare vacancies then gave their electrons to the band, and fell by 0.4 to 1.5 eV (30% of r²SCAN's gap or more), so the small cell can hold forms that a film wouldn't. They were all three neutral ones whose filled level lay within 0.3 eV of the conduction edge, three of 13 from there to 0.7, and seven of nine at +1 within 0.6, but none of 13 deeper forms. With electrons kept at the defect, 39 levels moved by 0.05 eV (root mean square; 4% of that gap), and 81 formation energies by 0.06, but 20 others, in which more than five atoms move over 0.5 Å, by 0.18 (15%). Those tests were made before starts that rearrange the film were added at −1. With about twice the starts, that form's energy then stayed within 0.05 eV at 11 of 16 sites, fell at two, by up to 0.7 eV (about half of r²SCAN's gap), and rose at three, by up to 0.5. In cells eight times as large, 20 forms with two electrons trapped beside one H were relaxed again too. Five of the nine whose filled level lay over r²SCAN's conduction edge or within 0.3 eV of it gave them to the band, but none of 11 deeper ones. With their electrons kept, their levels moved by 0.05 eV (root mean square; 3% of r²SCAN's gap).", "lab_check": "Nothing that this method gives for defects in this film has been checked against measurements. Against six measured amorphous oxides with Sn or Mg, HSE06's gaps were on average 31% too narrow, and HISS's and DD-PBE0's 12 and 15% off (root mean squares). What follows is of the same method in oxides of In, Ga and Zn alone. We found no measured thermodynamic level or formation energy of this defect in an amorphous film, so those and their trends with composition are unchecked. In crystalline ZnO, r²SCAN makes H on an O site a shallow donor, as is observed. Five of hydrogen's harmonic wavenumbers in crystalline ZnO and In₂O₃ were 5.3% from measured ones in r²SCAN (root mean square, with the stretches' anharmonicity taken out), which just misses our bar of 5%. This defect's two were 8% low and 5% high. HSE06's gap of amorphous InGaZnO₄ is 21% under measured ones, and DD-PBE0's and HISS's are 8 to 9% over.", "cell": {"atoms": "Sn22 Zn44 O88", "side_Å": 12.62, "film's_density_g/cm³": 5.98}, "site": "cell 5, site 136 (Zn4), an O that was chosen at random, apart from its cell's others", "that_O_in_the_perfect_film": {"its_metals_(and_how_many_O_each_has)": "Zn at 1.90 Å (4 O), Zn at 1.93 Å (4 O), Zn at 1.99 Å (4 O), Zn at 2.00 Å (4 O)", "Bader_charge_e": -1.28, "electron's_potential_energy_over_the_mean_at_O_eV": 0.12, "atoms_within_3.5_Å_xyz": "O 0.00 0.00 0.00; Zn -1.72 -0.69 0.41; Zn 1.39 -1.04 0.84; Zn 0.84 1.57 0.89; Zn 0.76 -0.02 -1.85; O 2.26 -1.11 -0.98; O 1.81 0.39 2.23; O -0.70 2.43 1.69; O -1.19 2.49 -1.31; O -2.94 0.67 0.86; O -2.28 -1.87 -1.10; O 2.61 1.82 0.01; O -0.51 -0.65 -3.11; Sn -2.26 2.41 0.34; O -1.93 -2.25 1.67"}, "cell's_gap_eV": {"r²SCAN": 1.12, "HSE06": 2.26, "DD-PBE0": 3.14, "HISS": 3.18, "HSE06, relaxed": 2.33}, "calculated_static_permittivity_in_the_correction": 14.5, "charges": [{"charge": "+1", "starting_structures": "26", "hydrogen_is": "H on metal", "hydrogen": [{"nearest_O_Å": 2.663, "its_metals": "Zn at 1.62 Å (3 O), Zn at 1.66 Å (3 O)", "Bader_charge_e": -0.43}], "from_the_chosen_site_Å": 0.37, "film's_change": {"furthest_move": "Zn by 0.49 Å", "bonds_made": "1 Zn–O"}, "atoms_within_3.5_Å_xyz": "H 0.00 0.00 0.00; Zn -1.52 -0.50 0.24; Zn 1.40 -0.66 0.59; Zn 1.22 2.21 0.85; O 2.26 -0.72 -1.21; Zn 1.09 0.15 -2.49; O 1.89 0.70 1.95; O -2.71 0.89 0.60; O -2.13 -1.60 -1.32; O -0.53 2.68 1.45; O -1.86 -2.03 1.46; O -1.01 2.71 -1.55; Sn -2.09 2.67 0.10; O -0.44 -0.37 -3.36; O 2.13 -2.14 1.61", "H's_wavenumbers_cm⁻¹": [1762, 906, 507], "formation_energy_eV": {"r²SCAN": 2.8, "HSE06": 2.96, "DD-PBE0": 3.36, "HISS": 3.55, "HSE06, relaxed": 3.0}, "of_which_the_images'_correction_in_r²SCAN_eV": 0.1, "to_add_for_a_free_energy_eV": {"for its O, against 0.2 bar of O₂": {"100 °C": -0.4}, "for its H, against 0.05 bar of H₂": {"100 °C": 0.31, "250 °C": 0.43}, "note": "Those two gases can't be in equilibrium together. In H₂, water sets a far lower potential for O, which wasn't calculated."}}, {"charge": "0", "starting_structures": "5, of which 3 gave electrons to the conduction band", "hydrogen_is": "H on metal", "hydrogen": [{"nearest_O_Å": 2.684, "its_metals": "Zn at 1.67 Å (3 O), Zn at 1.80 Å (3 O)", "Bader_charge_e": -0.42}], "trapped_electrons": {"of_the_highest_filled_level": "Sn with 4 O has 30% (and gains 0.56 e)"}, "from_the_chosen_site_Å": 0.32, "film's_change": {"furthest_move": "Zn by 1.43 Å", "move_over_0.5_Å": "4 Zn, 1 Sn and 3 O", "bonds_broken": "3 Sn–O and 2 Zn–O", "bonds_made": "1 Sn–O and 5 Zn–O"}, "trapped_electrons'_Kohn–Sham_level_eV": {"r²SCAN": -0.04, "HSE06": -0.55, "DD-PBE0": -1.34, "HISS": -1.03, "HSE06, relaxed": -0.73}, "formation_energy_eV": {"r²SCAN": 5.27, "HSE06": 5.24, "DD-PBE0": 5.27, "HISS": 5.63, "HSE06, relaxed": 5.22}}, {"charge": "−1", "starting_structures": "75, of which 49 gave electrons to the conduction band, 6 trapped their charge elsewhere in the film and 2 went to another place or bonding", "hydrogen_is": "H on metal", "hydrogen": [{"nearest_O_Å": 2.233, "its_metals": "Zn at 1.63 Å (3 O), Zn at 1.64 Å (3 O)", "Bader_charge_e": -0.41}], "trapped_electrons": {"of_the_highest_filled_level": "Zn with 3 O has 21% (and gains 0.56 e), Zn with 3 O has 20% (and gains 0.52 e)", "closest_of_those_metals": "Zn–Zn at 2.39 Å, against 3.17 in the perfect film"}, "from_the_chosen_site_Å": 1.36, "film's_change": {"furthest_move": "Zn by 0.48 Å"}, "atoms_within_3.5_Å_xyz": "H 0.00 0.00 0.00; Zn 0.62 -1.03 -1.11; Zn 0.72 0.38 1.43; O -1.50 1.52 -0.66; O 2.56 0.74 0.72; O -0.83 1.27 2.35; Zn -1.53 -1.95 1.39; O 2.22 -0.13 -1.85; Sn -2.43 1.24 1.03; Zn 0.83 -2.28 1.65; O 1.97 -2.18 -0.16; O -0.63 -1.75 -2.36; O -2.89 -0.60 1.52; O 1.57 -0.73 2.85; Zn -0.56 3.05 -1.34", "H's_wavenumbers_cm⁻¹": [1674, 1142, 481], "trapped_electrons'_Kohn–Sham_level_eV": {"r²SCAN": 0.16, "HSE06": -0.33, "DD-PBE0": -1.11, "HISS": -0.73, "HSE06, relaxed": -0.43}, "formation_energy_eV": {"r²SCAN": 4.72, "HSE06": 4.51, "DD-PBE0": 4.19, "HISS": 4.62, "HSE06, relaxed": 4.44}, "of_which_the_images'_correction_in_r²SCAN_eV": 0.1, "to_add_for_a_free_energy_eV": {"for its O, against 0.2 bar of O₂": {"100 °C": -0.4}, "for its H, against 0.05 bar of H₂": {"100 °C": 0.32}, "note": "Those two gases can't be in equilibrium together. In H₂, water sets a far lower potential for O, which wasn't calculated."}}], "level_(+1/−1)_from_the_conduction_edge_eV": {"r²SCAN": 0.96, "HSE06": 0.78, "DD-PBE0": 0.41, "HISS": 0.54, "HSE06, relaxed": 0.72}, "stable_charge_at_the_conduction_edge,_before_any_hop": {"r²SCAN": "+1", "HSE06": "+1", "DD-PBE0": "+1", "HISS": "+1", "HSE06, relaxed": "+1"}, "those_methods_agree_on_it": true, "formation_energy_of_this_site's_vacancy_with_no_H,_before_any_settling_elsewhere,_by_charge_eV": {"+2": {"r²SCAN": 3.18, "HSE06": 3.6, "DD-PBE0": 4.41, "HISS": 4.7, "HSE06, relaxed": 3.69}, "0": {"r²SCAN": 3.51, "HSE06": 3.43, "DD-PBE0": 3.48, "HISS": 3.9, "HSE06, relaxed": 3.41}}, "energy_of_filling_it_from_H₂,_for_each_H,_with_electrons_at_the_conduction_edge_eV": {"from charge 0 to +1": {"r²SCAN": -0.72, "HSE06": -0.47, "DD-PBE0": -0.12, "HISS": -0.36, "HSE06, relaxed": -0.41}, "from charge +2 to +1": {"r²SCAN": -0.39, "HSE06": -0.64, "DD-PBE0": -1.04, "HISS": -1.15, "HSE06, relaxed": -0.69}}, "notes": ["At charge 0, in r²SCAN and HSE06, the highest filled level lies over the conduction edge or within 0.6 eV of it, so in a larger cell the band may take its electrons.", "At charge 0, the form given is a separate and much higher structure, and not the lowest charge's form with one electron fewer, so no level is taken from it.", "At charge −1, in r²SCAN, the highest filled level lies over the conduction edge or within 0.3 eV of it, so in a larger cell the band may take its electrons.", "At charge −1, a start whose charge was trapped further off, and so doesn't count as this defect's, lay 0.6 eV lower in the search."], "note_on_the_runs": "A run of rough relaxations has up to four, with the time of all and the steps of the longest.", "run_times": ["rough r²SCAN relaxations of a search, in our DFT code, 36 runs (154 atoms): 65 to 829 s each on 4 vCPUs (AMD EPYC, Intel Xeon).", "relaxations with a learned potential, and not DFT, 2 runs (154 atoms): 5 s each on one shared H100.", "r²SCAN relaxation and single point, in our DFT code, 4 runs (154 atoms): 124 to 715 s each on 8 vCPUs (AMD EPYC, Intel Xeon).", "single points in HSE06, DD-PBE0, HISS, with the search for lower states, in our DFT code, 4 runs (154 atoms): 38 to 127 s each on one H100.", "HSE06 relaxation and single point, in our DFT code, 4 runs (154 atoms): 19 to 55 s each on one H100.", "r²SCAN force constants by finite differences, in our DFT code, 3 runs (154 atoms): 222 to 564 s each on 8 vCPUs (AMD EPYC, Intel Xeon).", "the molecule O₂ in each method, in our DFT code (2 atoms): 188 s on 8 vCPUs (Intel Xeon).", "the molecule H₂ in each method, in our DFT code (2 atoms): 237 s on 8 vCPUs (Intel Xeon).", "single points in r²SCAN, HSE06, DD-PBE0, HISS, with the search for lower states, in our DFT code (154 atoms): 103 s on one H100.", "single points in HSE06, with the search for lower states, in our DFT code (154 atoms): 34 s on one H100."]}